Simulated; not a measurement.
{"formula": "ZrIrSn", "space_group": "P-62c", "property": "relaxed structure and ground state", "method": {"name": "PBE+D3", "program": "dft", "in_general": "The crystal is relaxed with density functional theory in a plane-wave PAW code, using PBE+D3, with spin. That is PBE, a GGA functional, with the D3(BJ) correction for dispersion forces. DFT starts from a learned potential's guess (PET-MAD or PET-OMat) where that lies near the starting structure, and from the starting structure too where the guess goes far. A few collinear magnetic orders are tried wherever a moment survives, and the relaxation keeps the starting symmetry unless such an order lowers it. All this is at 0 K, for perfectly ordered crystals, without zero-point energy, spin–orbit coupling or a Hubbard U."}, "structure": {"cell": {"a": 7.334, "c": 7.294}, "sites": [["Zr", "6h", 0.0211, 0.4058, 0.25], ["Ir", "2b", 0, 0, 0.25], ["Ir", "4f", "1/3", "2/3", 0.538], ["Sn", "6g", 0.7288, 0, 0]], "relaxed_in": "PBE+D3", "starting_structure": "a calculated one from the Materials Project", "before_relaxation": {"space_group": "P-62c", "cell": {"a": 7.352, "c": 7.406}, "sites": [["Zr", "6h", 0.0189, 0.4045, 0.25], ["Ir", "2b", 0, 0, 0.25], ["Ir", "4f", "1/3", "2/3", 0.5385], ["Sn", "6g", 0.7296, 0, 0]]}}, "values": {"volume_Å3_per_atom": 18.87, "density_g_per_cm3": 11.79, "formation_energy_eV_per_atom": -0.784, "band_gap_eV": 0.0, "magnetic_order": "none"}, "notes_on_the_results": {"notes": ["Relaxed ZrIrSn: space group P-62c, 18 atoms in the primitive cell, 18.87 Å³ per atom, 11.79 g/cm³", "Neighbours: Zr has 5 Ir (2 at 2.84, 1 at 2.90 and 2 at 2.99 Å), 6 Sn (2 at 3.05, 2 at 3.08 and 2 at 3.22 Å) and 4 Zr (2 at 3.66 and 2 at 3.68 Å). Ir1 has 6 Sn at 2.70 Å and 3 Zr at 2.90 Å. Ir2 has 3 Sn at 2.72 Å, 6 Zr (3 at 2.84 and 3 at 2.99 Å) and 1 Ir at 3.09 Å. Sn has 4 Ir (2 at 2.70 and 2 at 2.72 Å) and 6 Zr (2 at 3.05, 2 at 3.08 and 2 at 3.22 Å). The shortest Sn–Sn distance is 3.44 Å.", "Formation energy: −0.784 eV per atom, from hcp Zr (space group P6_3/mmc), fcc Ir (space group Fm-3m) and white Sn (space group I4_1/amd; PBE+D3 puts this form 49 meV per atom lower than grey Sn).", "Magnetism: no moments. No lower state came from starting with parallel spins.", "Band gap (PBE+D3): none, so it is a metal. The density of states at the Fermi level, averaged over about 0.1 eV, is 0.43 per eV per atom."]}, "run_times": {"this_calculation": ["The learned potential PET-MAD, first guess at the structure, which DFT may not use (18 atoms): 11 s on 4 vCPUs (AMD EPYC).", "PBE+D3 single point, 5 runs (18 atoms): from 14 s (5×5×5 k-mesh, light settings) to 38 s (7×7×7 k-mesh) on 4 vCPUs (AMD EPYC), summing to 2.0 min.", "PBE+D3 relaxation (18 atoms, 5×5×5 k-mesh, 8 steps): 17 s on 16 vCPUs (AMD EPYC).", "PBE+D3 single point with band energies (18 atoms, 162 k-points, bands at 80 k-points): 26 s on 16 vCPUs (AMD EPYC).", "s-dftd3, D3 dispersion energies at several volumes (18 atoms): 1 s on 4 vCPUs (AMD EPYC).", "Together these used 20 vCPU-minutes."]}}